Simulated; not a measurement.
{"formula": "Cs2ThCl6", "space_group": "P-3m1", "property": "effective masses", "method": {"name": "r²SCAN+rVV10 without spin–orbit coupling or phonons, as the bare bands' conductivity masses, averaged over each edge's carriers at 300 K", "program": "The DFT code and BoltzTraP2 26.3.1"}, "notes": ["A carrier's mass is the harmonic mean over directions.", "The distance to the next band is the least at one k-point, among the states within 0.1 eV of the edge.", "A density-of-states mass gives the effective density of states at 300 K, and can lie under the conductivity mass where a band isn't parabolic.", "Values are capped at 50 mₑ. A heavier mass is only rough, and the interpolation's noise can make it far too light.", "In reality an actinide's 5f bands are much changed by spin–orbit coupling and by correlation, which are left out, so the figures for any edge that is made of them are only a rough guide.", "The remaining notes are on the crystal's structure and ground state.", "A real form can lie above another if it is made at high pressure or temperature. DFT can also misrank two forms, as r²SCAN puts rutile above anatase, and hcp Co above bcc.", "The gap of a halide in r²SCAN+rVV10 is typically 25 to 35% too narrow, by our tests."], "caution": "Some of these results are doubtful; see the notes after them.", "values": {"electron_mass_mₑ": "over 50", "electron_masses_by_direction_mₑ": {"in the ab plane": "over 50", "along c": 24}, "electron_density_of_states_mass_mₑ": 19, "effective_density_of_conduction_states_at_300_K_per_cm3": 2e+21, "conduction_bottom_at": "A", "distance_to_the_next_conduction_band_eV": 0.13, "hole_mass_mₑ": 3.8, "hole_masses_by_direction_mₑ": {"in the ab plane": 4.6, "along c": 2.8}, "hole_density_of_states_mass_mₑ": 8.7, "effective_density_of_valence_states_at_300_K_per_cm3": 6.4e+20, "valence_top_at": "Γ", "distance_to_the_next_valence_band_eV": 0.0}, "structure": {"cell": {"a": 7.541, "c": 5.972}, "sites": [["Cs", "2d", "1/3", "2/3", 0.2624], ["Th", "1a", 0, 0, 0], ["Cl", "6i", 0.1718, 0.8282, 0.754]], "relaxed_in": "r²SCAN+rVV10", "starting_structure": "a measured one from the Crystallography Open Database"}, "ground_state": {"method": "r²SCAN+rVV10", "program": "dft", "energy_above_hull_meV_per_atom": 14, "magnetic_order": "none"}, "notes_on_the_results": {"notes": ["Electrons, whose edge lies at A: 130 mₑ in the ab plane and 23.8 along c, with a harmonic mean of 52. Their density-of-states mass, with all bands and valleys, is 18.7 mₑ. At the edge's own wavevector, the next band lies 0.24 eV higher. Among the states within 0.1 eV of the edge, that vertical distance falls to about 0.13 eV.", "HSE06 puts the conduction bottom at Γ, so the electrons' masses may differ from these.", "The remaining notes are on the crystal's structure and ground state.", "The crystal lies 14 meV per atom above another structure of this formula, one from our own calculations in space group C2/c."], "on_the_method": {"known_error": "We have no test on bands as narrow as its electrons' and holes', whose masses depend strongly on the functional, and whose real carriers often hop as small polarons."}}, "run_times": {"this_property": ["r²SCAN+rVV10 single point with band energies (9 atoms, 36 k-points, bands at 31 k-points): 12 s on 4 vCPUs (AMD EPYC).", "r²SCAN+rVV10 single point with band energies, 4 runs (9 atoms, 36 k-points): from 8 s (bands at 227 k-points) to 11 s (bands at 320 k-points) on 16 vCPUs (AMD EPYC), summing to 39 s.", "BoltzTraP2, band interpolation and Boltzmann transport (9 atoms, 14 bands, 428 irreducible k-points): 7 s on 4 vCPUs (Intel Xeon).", "Together these used 12 vCPU-minutes."]}}